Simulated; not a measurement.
{"formula": "Ag5Al3", "space_group": "P-1", "property": "plasma frequency and Fermi velocity", "method": {"name": "r²SCAN", "program": "The DFT code and BoltzTraP2 26.3.1", "known_error": "In our tests on 28 metals, its plasma frequencies missed the measured ones by 13% in the median and were mostly too high, most of all in the magnets Fe and FeSn, at 1.7 and 2.6 times the measured."}, "notes": ["BoltzTraP2 interpolated the bands from 6301 irreducible k-points. The sums over the Fermi surface are at 300 K, without spin–orbit coupling. The plasma frequency is Drude's, unscreened. All electrons are taken to have one mean free path λ, which isn't calculated. Correlations that make electrons heavier are left out."], "structure": {"cell": {"a": 4.982, "b": 5.027, "c": 5.656, "alpha": 71.13, "beta": 88.77, "gamma": 79.46}, "sites": [["Ag", "1a", 0, 0, 0], ["Ag", "2i", 0.2516, 0.5172, 0.8556], ["Ag", "2i", 0.4881, 0.9824, 0.2616], ["Al", "1b", 0, 0, 0.5], ["Al", "2i", 0.2434, 0.5002, 0.363]], "relaxed_in": "r²SCAN", "starting_structure": "a calculated one from the Alexandria database"}, "values": {"plasma_frequency_eV": 6.79, "rms_fermi_velocity_1e5_m_per_s": 10.9, "resistivity_times_mean_free_path_1e-16_ohm_m2": 12.2, "lowest_plasma_frequency_eV": 6.21, "highest_plasma_frequency_eV": 7.16, "resistivity_times_mean_free_path_along_best_axis_1e-16_ohm_m2": 11.0, "resistivity_times_mean_free_path_along_worst_axis_1e-16_ohm_m2": 14.1}, "ground_state": {"method": "r²SCAN", "program": "dft", "energy_above_hull_meV_per_atom": 22, "magnetic_order": "none"}, "notes_on_the_results": {"notes": ["The plasma frequency is 7.16 eV at 4° from [11−1], 6.96 at 5° from [1−10] and 6.21 at 16° from [101], with a root mean square of 6.79. On their own k-mesh, these sums have 0.25 states per eV and atom at the Fermi level.", "The resistivity times λ is 11.0 × 10⁻¹⁶ Ω m² at 8° from [11−1], 12.1 at 11° from [1−10] and 14.1 at 21° from [101], with a harmonic mean of 12.2."]}, "run_times": {"this_property": ["r²SCAN single point with band energies, 12 runs (8 atoms, 384 k-points): from 13 s (bands at 320 k-points) to 56 s (bands at 1,156 k-points) on 16 vCPUs (Intel Xeon), summing to 5.5 min.", "BoltzTraP2, band interpolation and Boltzmann transport, 3 runs (8 atoms, 4 bands): from 10 s (290 irreducible k-points) to 28 s (2,311 irreducible k-points) on 4 vCPUs (Intel Xeon), summing to 49 s.", "BoltzTraP2, band interpolation and Boltzmann transport (8 atoms, 4 bands, 6,301 irreducible k-points): 76 s on 32 vCPUs (Intel Xeon).", "Together these used 2.2 vCPU-hours."]}}